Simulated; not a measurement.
{"formula": "La2Ga2Si", "space_group": "C2/m", "property": "plasma frequency and Fermi velocity", "method": {"name": "r²SCAN", "program": "The DFT code and BoltzTraP2 26.3.1", "known_error": "In our tests on 28 metals, its plasma frequencies missed the measured ones by 13% in the median and were mostly too high, most of all in the magnets Fe and FeSn, at 1.7 and 2.6 times the measured."}, "notes": ["BoltzTraP2 interpolated the bands from 614 irreducible k-points. The sums over the Fermi surface are at 300 K, without spin–orbit coupling. The plasma frequency is Drude's, unscreened. All electrons are taken to have one mean free path λ, which isn't calculated. Correlations that make electrons heavier are left out."], "caution": "The crystal's structure or ground state is in some doubt; see the notes after the results.", "structure": {"cell": {"a": 11.469, "b": 4.182, "c": 11.194, "beta": 111.91}, "sites": [["La", "4i", 0.091, 0, 0.4021], ["La", "4i", 0.2983, 0, 0.8635], ["Ga", "4i", 0.0291, 0, 0.9057], ["Ga", "4i", 0.3506, 0, 0.3639], ["Si", "4i", 0.4295, 0, 0.1859]], "relaxed_in": "r²SCAN", "starting_structure": "a calculated one from the Alexandria database"}, "values": {"plasma_frequency_eV": 2.71, "rms_fermi_velocity_1e5_m_per_s": 3.41, "resistivity_times_mean_free_path_1e-16_ohm_m2": 24.5, "lowest_plasma_frequency_eV": 2.5, "highest_plasma_frequency_eV": 3.0, "resistivity_times_mean_free_path_along_best_axis_1e-16_ohm_m2": 19.5, "resistivity_times_mean_free_path_along_worst_axis_1e-16_ohm_m2": 29.4}, "ground_state": {"method": "r²SCAN", "program": "dft", "energy_above_hull_meV_per_atom": 60, "magnetic_order": "none"}, "notes_on_the_results": {"notes": ["The plasma frequency is 3.00 eV along b, 2.59 at 19° from the normal to the bc plane and 2.50 at 19° from c, with a root mean square of 2.71. On their own k-mesh, these sums have 0.60 states per eV and atom at the Fermi level.", "The resistivity times λ is 19.5 × 10⁻¹⁶ Ω m² along b, 27.0 at 16° from a and 29.4 at 16° from the normal to the ab plane, with a harmonic mean of 24.5.", "The remaining notes are on the crystal's structure and ground state.", "Another structure of this formula, one from OQMD in space group Cmcm, lies 51 meV per atom below the crystal."]}, "run_times": {"this_property": ["r²SCAN single point with band energies, 5 runs (10 atoms, 180 k-points): from 7 s (bands at 82 k-points) to 35 s (bands at 320 k-points) on 16 vCPUs, summing to 1.8 min.", "BoltzTraP2, band interpolation and Boltzmann transport, 3 runs (10 atoms, 6 bands): from 3 s (82 irreducible k-points) to 4 s (614 irreducible k-points) on 4 vCPUs (AMD EPYC), summing to 10 s.", "Together these used 29 vCPU-minutes."]}}